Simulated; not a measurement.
{"material": "amorphous C₈₁H₁₉ at 2.482 g/cm³", "family": "covalent amorphous films", "design": {"base": "C", "second": "H", "second_percent": 19, "third": null, "third_percent": 0, "fourth": null, "fourth_percent": 0, "packing": 81}, "nominal_atomic_percent": {"C": 81.0, "H": 19.0}, "method": "One cell of this glass, which learned potentials quenched from the melt and DFT then relaxed. One cell's values scatter about the glass's. Springs hindered gas molecules from forming while it was hot, and where there is Si they also hinder any O from bonding to C or H. The density is an input. So fast a quench leaves far more dangling bonds than a real film has, and the composition may really crystallise or unmix. VASP then calculated the cells in r²SCAN+rVV10 at one k-point, without spin. A cell counts as relaxed if no force is over 0.15 eV/Å. A learned potential proposes how the ions follow a strain or a field, and directions in which it slides are pinned. That can leave one cell's modulus a fifth too high. The moduli are Voigt's averages, an upper bound. Neighbours are counted within 0.4 Å of the sum of their covalent radii but not across four-membered rings, and their means are over the atoms other than hydrogen. The mean bond length averages each kind of bond's median, and leaves out bonds to hydrogen. The formation energy is from the elements' crystals and molecules, whose runs had their own cutoff and k-meshes, with no correction. The electrons' responses are plain r²SCAN's. The spectrum is of independent electrons on a finer mesh, with the empty bands raised by HSE06's shift. The index is at 633 nm, from ε∞ in a finite field, with that spectrum's dispersion. A defect's absorption can pull a cell's index below √ε∞.", "check_against_measurements": {"summary": "Against measurements on deposited films, at their measured densities, this method's mean error, and its root-mean-square error in a change, were: Young's modulus 15% high and 31% (9 cases, and 4 with no value); index 31% high and 76% (10 cases, and 7 with no value); dielectric constant κ 4% low and 23% (13 cases, and 1 with no value). Over amorphous materials of all sorts, they were 1% high and 2% for 50 bond lengths, and 1% high and 13% for 53 coordination numbers. The index did no better than predicting no change. No formation energy or thermal conductivity was compared.", "properties": {"Young's modulus": {"bar": "missed, with an error in a change of 31%, against a bar of 22% and 143% for predicting no change", "least_change_taken_as_resolved": "37%"}, "dielectric constant κ": {"bar": "missed, with an error in a change of 23%, against a bar of 15% and 40% for predicting no change", "least_change_taken_as_resolved": "27%"}, "mean bond length": {"bar": "missed, with an error in a change of 2.7% among films, against a bar of 2% and 22% for predicting no change", "least_change_taken_as_resolved": "4%"}, "mean coordination number": {"bar": "missed, with an error in a change of 13% (15% among films), against a bar of 10% and 69% for predicting no change", "least_change_taken_as_resolved": "17%"}}, "failed": {"refractive index": "an error in a change of 76%, against a bar of 3.5% and 18% for predicting no change"}}, "atoms_in_the_cell": {"C": 94, "H": 22}, "density_g_per_cm3": 2.482, "youngs_modulus_gpa": 362.779, "mean_coordination": 3.362, "mean_bond_length_angstrom": 1.485, "formation_energy_ev_per_atom": 0.438, "pressure_gpa": 7.218, "bulk_modulus_gpa": 225.275, "shear_modulus_gpa": 147.279, "hse06_gap_between_levels_at_gamma_ev": 0.3, "failures": ["It gave no response to a field. Its gap in r²SCAN is under 0.25 eV, which is too narrow for a finite field."], "structure_from_the_learned_potential": {"cubic_cell_side_angstrom": 9.166, "positions_angstrom": {"C": [[0.436, 3.296, 0.971], [7.212, 6.92, 0.365], [2.667, 2.94, 1.792], [8.855, 8.42, 8.262], [8.292, 0.543, 8.688], [8.279, 3.225, 1.813], [6.851, 0.56, 8.624], [3.388, 6.579, 7.762], [2.371, 9.129, 3.421], [3.729, 3.856, 8.883], [8.998, 5.961, 6.374], [7.847, 1.707, 3.881], [7.841, 2.88, 6.64], [9.148, 4.488, 4.511], [3.695, 8.894, 6.964], [0.072, 1.501, 8.762], [3.115, 8.898, 1.048], [2.276, 2.048, 8.065], [7.984, 4.746, 3.907], [5.514, 1.556, 2.463], [6.82, 7.255, 2.695], [6.547, 2.113, 4.578], [1.8, 4.209, 1.163], [2.027, 5.399, 2.031], [3.673, 2.4, 8.546], [7.906, 7.219, 8.241], [2.505, 7.662, 5.485], [4.867, 1.635, 8.108], [4.444, 3.3, 3.902], [6.014, 1.663, 9.129], [4.717, 5.838, 2.048], [0.349, 4.801, 5.856], [0.91, 6.002, 2.576], [4.256, 8.5, 0.214], [4.428, 5.597, 4.818], [2.299, 4.418, 8.872], [4.119, 7.046, 9.002], [4.656, 0.089, 8.029], [7.904, 4.594, 2.435], [7.298, 9.14, 5.343], [1.471, 1.23, 0.002], [1.366, 2.083, 1.362], [5.212, 9.007, 4.103], [4.571, 5.997, 0.553], [8.772, 5.777, 1.879], [8.019, 3.348, 7.923], [5.481, 2.487, 3.615], [1.008, 7.954, 8.734], [2.142, 2.776, 4.277], [3.2, 0.661, 5.925], [4.766, 4.809, 8.927], [6.891, 3.756, 8.708], [7.563, 7.996, 6.017], [1.081, 6.701, 3.777], [5.832, 4.081, 5.884], [2.23, 6.608, 4.517], [1.749, 8.927, 0.432], [2.23, 5.85, 8.385], [3.869, 2.745, 0.859], [0.069, 8.85, 4.019], [3.076, 3.067, 3.318], [1.983, 2.794, 5.71], [8.574, 7.108, 5.575], [7.891, 7.02, 1.687], [8.537, 2.092, 2.733], [0.574, 1.391, 2.407], [6.0, 4.616, 8.217], [4.7, 0.397, 2.933], [3.383, 0.014, 2.4], [5.523, 6.91, 2.86], [6.677, 2.885, 0.687], [0.111, 3.004, 8.641], [6.04, 0.685, 5.114], [0.099, 7.528, 4.434], [6.042, 5.152, 6.863], [5.329, 2.285, 1.195], [2.647, 8.882, 4.873], [4.779, 4.275, 4.947], [3.315, 5.948, 3.966], [6.121, 8.831, 7.875], [5.124, 7.61, 4.188], [3.127, 7.677, 6.797], [6.762, 7.606, 7.207], [3.306, 5.636, 2.629], [1.066, 6.619, 8.446], [1.47, 3.409, 7.976], [5.925, 6.491, 6.523], [5.195, 6.69, 5.307], [8.211, 0.488, 4.441], [2.12, 1.574, 6.554], [8.91, 6.147, 7.855], [6.716, 3.027, 5.789], [1.498, 3.939, 6.501], [1.026, 0.281, 3.155]], "H": [[1.249, 2.361, 3.824], [8.623, 5.193, 8.27], [8.641, 2.27, 6.243], [5.194, 1.98, 7.133], [1.073, 8.839, 1.295], [5.464, 0.83, 6.003], [1.18, 0.989, 6.545], [6.894, 4.813, 2.121], [5.118, 8.568, 0.876], [8.527, 7.907, 1.72], [7.183, 5.256, 4.414], [2.316, 4.685, 6.485], [7.161, 7.941, 3.442], [9.039, 5.486, 0.871], [3.997, 5.817, 7.267], [6.351, 7.551, 0.411], [5.248, 4.893, 2.186], [0.724, 4.004, 3.91], [6.524, 1.155, 2.397], [9.068, 8.599, 7.191], [3.911, 1.357, 5.502], [6.829, 5.917, 0.284]]}}, "structure_relaxed_by_dft": {"cubic_cell_side_angstrom": 9.166, "positions_angstrom": {"C": [[0.428, 3.286, 0.96], [7.226, 6.924, 0.377], [2.678, 2.96, 1.765], [8.852, 8.401, 8.283], [8.297, 0.524, 8.728], [8.259, 3.207, 1.796], [6.864, 0.552, 8.639], [3.419, 6.605, 7.756], [2.384, 9.137, 3.43], [3.699, 3.874, 8.781], [8.985, 5.931, 6.345], [7.849, 1.714, 3.894], [7.809, 2.84, 6.67], [9.15, 4.486, 4.474], [3.729, 8.909, 6.967], [0.081, 1.472, 8.767], [3.125, 8.871, 1.054], [2.281, 2.017, 8.05], [7.968, 4.716, 3.892], [5.495, 1.556, 2.481], [6.868, 7.252, 2.695], [6.543, 2.111, 4.585], [1.819, 4.227, 1.108], [2.052, 5.416, 2.004], [3.677, 2.408, 8.54], [7.897, 7.213, 8.233], [2.54, 7.661, 5.481], [4.888, 1.648, 8.119], [4.423, 3.283, 3.922], [6.036, 1.669, 9.154], [4.743, 5.834, 2.046], [0.374, 4.772, 5.832], [0.926, 5.979, 2.584], [4.277, 8.501, 0.22], [4.428, 5.594, 4.81], [2.271, 4.383, 8.794], [4.124, 7.051, 9.006], [4.672, 0.092, 8.05], [7.894, 4.59, 2.415], [7.313, 9.144, 5.354], [1.478, 1.201, 9.165], [1.355, 2.079, 1.347], [5.235, 8.992, 4.1], [4.558, 6.008, 0.556], [8.791, 5.754, 1.869], [8.01, 3.333, 7.934], [5.467, 2.469, 3.643], [1.006, 7.903, 8.777], [2.105, 2.794, 4.252], [3.239, 0.669, 5.907], [4.742, 4.798, 8.913], [6.904, 3.779, 8.743], [7.561, 7.975, 6.007], [1.09, 6.698, 3.777], [5.811, 4.071, 5.9], [2.235, 6.594, 4.527], [1.755, 8.913, 0.444], [2.187, 5.767, 8.073], [3.881, 2.759, 0.85], [0.089, 8.866, 4.037], [3.05, 3.069, 3.323], [1.965, 2.825, 5.723], [8.563, 7.085, 5.544], [7.937, 7.016, 1.682], [8.538, 2.084, 2.734], [0.572, 1.398, 2.403], [6.014, 4.609, 8.242], [4.7, 0.382, 2.931], [3.388, 9.145, 2.397], [5.569, 6.905, 2.858], [6.7, 2.89, 0.712], [0.099, 2.972, 8.651], [6.049, 0.67, 5.122], [0.108, 7.531, 4.42], [6.031, 5.137, 6.878], [5.325, 2.278, 1.207], [2.686, 8.87, 4.87], [4.772, 4.275, 4.934], [3.317, 5.948, 3.957], [6.137, 8.841, 7.872], [5.187, 7.597, 4.185], [3.165, 7.697, 6.8], [6.762, 7.603, 7.206], [3.327, 5.661, 2.615], [1.052, 6.617, 8.405], [1.429, 3.349, 7.946], [5.921, 6.485, 6.527], [5.227, 6.675, 5.294], [8.223, 0.492, 4.458], [2.168, 1.557, 6.551], [8.896, 6.143, 7.815], [6.696, 3.015, 5.8], [1.265, 3.736, 6.458], [1.043, 0.302, 3.177]], "H": [[1.181, 2.442, 3.831], [8.628, 5.182, 8.251], [8.605, 2.23, 6.255], [5.212, 1.987, 7.139], [1.092, 8.835, 1.32], [5.47, 0.81, 6.013], [1.214, 0.998, 6.502], [6.89, 4.821, 2.085], [5.14, 8.571, 0.884], [8.587, 7.898, 1.725], [7.156, 5.206, 4.409], [1.963, 5.457, 7.051], [7.206, 7.94, 3.448], [9.068, 5.478, 0.859], [4.053, 5.905, 7.222], [6.392, 7.591, 0.455], [5.266, 4.878, 2.185], [0.729, 4.052, 3.835], [6.519, 1.168, 2.41], [9.093, 8.614, 7.231], [3.949, 1.366, 5.479], [6.82, 5.929, 0.33]]}}, "run_times": ["melt and quenches on learned NEPs in LAMMPS, and an anneal on PET-MAD-S 1.6, 6 runs (115 to 116 atoms): 3,745 to 4,120 s each on 4 vCPUs (Intel Xeon).", "r²SCAN+rVV10 relaxation in VASP, 6 runs (115 to 116 atoms): 248 to 617 s each on 16 vCPUs (AMD EPYC, Intel Xeon).", "a step, with no result, 4 runs: 31 to 1,922 s each on 16 vCPUs (AMD EPYC, Intel Xeon).", "r²SCAN+rVV10 elastic constants in VASP, 6 runs (115 to 116 atoms): 411 to 859 s each on 16 vCPUs (AMD EPYC, Intel Xeon).", "HSE06 levels in VASP, 4 runs (115 to 116 atoms): 72 to 111 s each on 16 vCPUs (AMD EPYC, Intel Xeon).", "r²SCAN optical spectrum in VASP, 4 runs (115 to 116 atoms): 190 to 361 s each on 16 vCPUs (AMD EPYC, Intel Xeon)."]}